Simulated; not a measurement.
{"formula": "Sc4IrTe", "space_group": "Pnma", "property": "Bader charges", "method": {"name": "r²SCAN, with Bader's analysis of the density", "program": "our DFT code", "known_error": "In our tests on over 100 crystals, our DFT code's and VASP's mean charges of an element differed by 0.01 e in the median, and by about 0.3 e at most, in perchlorates, where our DFT code's match a calculation with all the electrons."}, "notes": ["Sites are numbered by element in the order of the structure's list, and are given only where an element's atoms differ by 0.05 e or more.", "A Bader charge is not an oxidation state: in a salt it's usually smaller, and in an alloy it also counts how the atoms share the space.", "Our own script averages the atoms' charges, and gives any maximum of the density on a bond between two like atoms of a non-metal or metalloid to those atoms.", "Electrons between the atoms, as in an electride, count as an atom's unless the density has a maximum there.", "The values leave out spin–orbit coupling."], "values": {"mean_charges_e": {"Sc": 1.31, "Ir": -3.41, "Te": -1.84}, "charges_of_unlike_sites_e": {"Sc1": 1.34, "Sc2": 1.25, "Sc3": 1.5, "Sc4": 1.16}, "mean_basin_volumes_Å3": {"Sc": 13.6, "Ir": 38.2, "Te": 38.0}}, "structure": {"cell": {"a": 7.511, "b": 3.846, "c": 18.065}, "sites": [["Sc", "4c", 0.0014, 0.25, 0.0668], ["Sc", "4c", 0.0447, 0.25, 0.7896], ["Sc", "4c", 0.1367, 0.25, 0.5467], ["Sc", "4c", 0.1455, 0.25, 0.353], ["Ir", "4c", 0.2548, 0.25, 0.9483], ["Te", "4c", 0.2614, 0.25, 0.1912]], "relaxed_in": "r²SCAN", "starting_structure": "a calculated one from the Alexandria database"}, "ground_state": {"method": "r²SCAN", "program": "our DFT code", "energy_above_hull_meV_per_atom": 2, "magnetic_order": "none"}, "run_times": {"this_property": ["Our DFT code, r²SCAN single point with Bader charges (24 atoms, 180 k-points): 28 s on 16 vCPUs (AMD EPYC)."]}}